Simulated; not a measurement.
{"formula": "Fe3Co2Pt3", "space_group": "Immm", "property": "plasma frequency and Fermi velocity", "method": {"name": "r²SCAN", "program": "The DFT code and BoltzTraP2 26.3.1", "known_error": "In our tests on 28 metals, its plasma frequencies missed the measured ones by 13% in the median and were mostly too high, most of all in the magnets Fe and FeSn, at 1.7 and 2.6 times the measured."}, "notes": ["BoltzTraP2 interpolated the bands from 870 irreducible k-points. The sums over the Fermi surface are at 300 K, without spin–orbit coupling. The plasma frequency is Drude's, unscreened. All electrons are taken to have one mean free path λ, which isn't calculated. Correlations that make electrons heavier are left out.", "These are the figures of the magnetic order that is given, and can change much with that order.", "The remaining notes are on the crystal's structure and ground state.", "r²SCAN puts the magnetic metals Cr, Fe and Co too low in energy beside many of their compounds, so one that has been made can seem unstable, most of all where that element is among its competing phases.", "r²SCAN can give a metal moments that are too large, or that the real one lacks, and can choose the wrong order."], "values": {"plasma_frequency_eV": 5.24, "rms_fermi_velocity_1e5_m_per_s": 4.66, "resistivity_times_mean_free_path_1e-16_ohm_m2": 11.3, "lowest_plasma_frequency_eV": 4.9, "highest_plasma_frequency_eV": 5.56, "resistivity_times_mean_free_path_along_best_axis_1e-16_ohm_m2": 9.68, "resistivity_times_mean_free_path_along_worst_axis_1e-16_ohm_m2": 14.4, "spin_polarisation_of_current_percent": 52}, "structure": {"cell": {"a": 3.686, "b": 3.806, "c": 14.979}, "sites": [["Fe", "2a", 0, 0, 0], ["Fe", "4j", 0.5, 0, 0.3637], ["Co", "4i", 0, 0, 0.2507], ["Pt", "2c", 0.5, 0.5, 0], ["Pt", "4j", 0.5, 0, 0.1301]], "relaxed_in": "r²SCAN", "starting_structure": "a calculated one from the Alexandria database"}, "ground_state": {"method": "r²SCAN", "program": "dft", "energy_above_hull_meV_per_atom": 70, "magnetic_order": "ferromagnetic"}, "notes_on_the_results": {"notes": ["The plasma frequency is 5.56 eV along a, 5.24 along b and 4.90 along c, with a root mean square of 5.24.", "The resistivity times λ is 9.68 × 10⁻¹⁶ Ω m² along b, 10.8 along a and 14.4 along c, with a harmonic mean of 11.3.", "The mean plasma frequency is 4.56 eV for the majority spin and 2.58 eV for the minority spin, which add in squares. In these sums the two spins have 0.12 and 0.52 states per eV and atom, with root-mean-square velocities of 9.39 and 2.54 × 10⁵ m/s. With one relaxation time, the current's spin polarisation is 52%, in favour of the majority spin."]}, "run_times": {"this_property": ["r²SCAN single point with band energies, 6 runs (8 atoms, 1,125 k-points, spin-polarised): from 26 s (bands at 130 k-points) to 44 s (bands at 320 k-points) on 16 vCPUs (AMD EPYC), summing to 3.2 min.", "BoltzTraP2, band interpolation and Boltzmann transport, 3 runs (8 atoms, 15 bands): from 33 s (870 irreducible k-points) to 41 s (322 irreducible k-points) on 4 vCPUs (Intel Xeon), summing to 1.8 min.", "Together these used 58 vCPU-minutes."]}}